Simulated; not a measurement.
{"formula": "KCr3O8", "space_group": "C2/m", "property": "altermagnetism and spin splitting", "method": {"name": "r²SCAN+U (U = 1 eV on Cr)", "program": "dft", "known_error": "Its classing of a given order agreed with a second analysis for all 137 antiferromagnets in our tests, so it is as sure as the calculated order and structure."}, "notes": ["These values belong to the calculated collinear order, which may well not be the real one, and another order would have others.", "In the calculated order, spins are opposed in half of the Cr1–Cr1 pairs at 5.07 Å and in all at 5.45 Å. An element's sites are numbered as they come in the structure. The real crystal's pattern can be another.", "The remaining notes are on the crystal's structure and ground state.", "In our tests on oxides, the gap in r²SCAN with a U missed measured ones by 0.5 eV on average, and was about as often too wide as too narrow.", "r²SCAN+U can choose the wrong magnetic order, or give one to a crystal that really has none."], "structure": {"cell": {"a": 8.557, "b": 5.449, "c": 7.655, "beta": 95.12}, "sites": [["K", "2a", 0, 0, 0], ["Cr", "2c", 0, 0, 0.5], ["Cr", "4i", 0.374, 0, 0.7043], ["O", "4i", 0.2258, 0, 0.5537], ["O", "4i", 0.3167, 0, 0.897], ["O", "8j", 0.0179, 0.2489, 0.3183]], "relaxed_in": "r²SCAN+U (U = 1 eV on Cr)", "starting_structure": "a measured one from the Crystallography Open Database"}, "values": {"is_altermagnet": false, "largest_spin_moment_within_a_sphere_μB": 2.3}, "ground_state": {"method": "r²SCAN+U", "program": "dft", "energy_above_hull_meV_per_atom": 0, "magnetic_order": "antiferromagnetic"}, "notes_on_the_results": {"notes": ["It isn't an altermagnet, since a translation takes one spin's atoms to the other's, which makes the two spins' bands the same at every k-point. None of the orders that were searched is one."]}}